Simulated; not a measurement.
{"reaction": "AgCl(NCMe) → AgCl + MeCN", "what": "Loss of NCMe from (acetonitrile)chlorosilver as a neutral molecule, in the gas", "ligands": {"NCMe": "acetonitrile"}, "about": "Each species is calculated as one uncharged molecule in vacuum, in its lowest form found, whatever its form in a real solid, liquid or vapour. Molecules are chosen to fill series, and some have never been made.", "series": ["Loss of NCMe from MCl(NCMe) as a neutral molecule, in the gas", "Loss of L from AgClL as a neutral molecule, in the gas"], "method": {"program": "The DFT code, in Gaussian basis sets, with all electrons and scalar relativity (X2C).", "structures": "Shapes, conformers and spins were searched with the learned potential OrbMol-v2. The lowest few of each spin were then relaxed in PBE0-D3(BJ), which also gave the harmonic vibrations. That used x2c-TZVPPall on C and H, and the energies' basis on other atoms.", "energies": "Single points on those structures, each with a search for lower electronic states, in x2c-TZVPPall (quadruple zeta from K on) with added diffuse functions, and with no counterpoise correction. Open shells are unrestricted, and so is a singlet where that lowers it. Each species has the spin that is lowest in ωB97M-V, which is the main method. ωB97M(2) is a double hybrid. Its second-order term can fail badly for a partly filled d shell, above all in the first row.", "CCSD(T)": "On restricted Hartree–Fock orbitals, in x2c-TZVPPall, plus MP2's change on going to x2c-QZVPPall with added diffuse functions. Hf to Hg instead have cc-pwCVTZ-PP and cc-pwCVQZ-PP, with core potentials. The valence is correlated, with any shells just under it, and the rest is frozen. It isn't extrapolated to a complete basis.", "thermal_terms": "An ideal gas at 1 bar, of rigid rotors with PBE0-D3(BJ)'s unscaled harmonic vibrations. The entropy of modes under about 100 cm⁻¹ is damped by Grimme's formula. Only one conformer counts, so entropies and free energies of floppy molecules are rough. All the methods share these terms, and the spin–orbit shift.", "charges_and_bond_orders": "Intrinsic charges and spin populations come from the DFT code's own form of intrinsic atomic orbitals, and bond orders are Wiberg–Mayer indices in similar orbitals.", "spin_orbit_coupling": "Its shift is that of self-consistent two-component PBE0, in a triple-zeta basis with spin–orbit core potentials on heavy atoms. A light degenerate radical has its first-order lowering instead, and a free F, Cl or Br atom has its hydride's shift plus that lowering (an atom's from the DFT code's built-in PBE atom)."}, "check_against_measurements": "This reaction counts as unchecked, as the check had too few cases like it. On 25 measured binding enthalpies of neutral ligands (mostly CO on transition metals, and amines and ethers on group 13), ωB97M-V is off by a mean of 13 kJ/mol (12%), and misses the marks that were set beforehand.", "check_of_the_search": "Of 139 random reactions that were searched again, with 2.5 times the effort and other random starts, 0 of 263 species and 2 of 32 saddles came out over 4 kJ/mol lower. The largest fall in a barrier was 41 kJ/mol (13%). The reaction enthalpies moved by a mean of 0.1 kJ/mol (0.04%). That leaves out 1 whose repeat hadn't ended.", "products_less_reactants": {"enthalpy_at_298_K_kJ_per_mol": {"ωB97M-V": 106.4, "PBE0-D3(BJ)": 115.6, "r²SCAN-D4": 128.5, "ωB97M(2)": 119.0, "CCSD(T)": 118.4}, "agreement": "The 5 values agree on its sign. They span 22 kJ/mol, or 21% of ωB97M-V's.", "its_parts_kJ_per_mol": {"ωB97M-V electronic energy": 110.6, "spin–orbit shift": 0.4, "PBE0-D3(BJ) zero-point energy": -4.2, "heating to 298 K": -0.4}, "PBE0-D3(BJ)_entropy_at_298_K_J_per_mol_K": 140, "ωB97M-V_Gibbs_energy_at_1_bar_kJ_per_mol": {"298 K": 65, "500 K": 34, "700 K": 5}, "D3(BJ)_dispersion's_part_of_PBE0's_value_kJ_per_mol": 4.8}, "the_broken_bond_in_PBE0-D3(BJ)": {"ligand": "NCMe", "distances_Å": {"Ag–N": 2.071}, "bond_order": 0.3, "relaxed_force_constant_N_per_m": 120, "ligand's_intrinsic_charge_e": 0.1, "ligand's_Bader_charge_e": 0.08, "electronic_energy_to_part_the_unrelaxed_fragments_kJ_per_mol": 120, "their_relaxation_afterwards_kJ_per_mol": {"the rest": 0, "the ligand": 0}}, "ceilings_on_the_rate": {"method": "A rough ceiling, as no path was searched: the equilibrium constant, times the rate at which the two products would rejoin if every collision of hard spheres 5 Å across did so, and at most kT/h. A barrier to rejoining, a change of spin or the need to line up makes the real rate lower, perhaps by powers of ten. It's the forward rate alone, in the high-pressure limit, so a small molecule at a reactor's pressure can be far slower, and a surface far faster. The rates aren't checked against measurements, and an error of 10 kJ/mol changes one 8-fold at 300 °C. The methods share their entropies, whose error can be tenfold too, and isn't in the spread.", "200 °C": {"log10_of_the_rate_per_s": {"ωB97M-V": 5.6, "PBE0-D3(BJ)": 4.6, "r²SCAN-D4": 3.2, "ωB97M(2)": 4.2, "CCSD(T)": 4.3}, "spread_across_methods_in_powers_of_ten": 2.4, "in_ωB97M-V": {"set_by": "the products' parting", "ΔH_kJ_per_mol": 104, "log10_of_the_prefactor_of_exp(−ΔH/RT)_per_s": 17.1}}, "300 °C": {"log10_of_the_rate_per_s": {"ωB97M-V": 7.6, "PBE0-D3(BJ)": 6.8, "r²SCAN-D4": 5.6, "ωB97M(2)": 6.5, "CCSD(T)": 6.6}, "spread_across_methods_in_powers_of_ten": 2.0, "in_ωB97M-V": {"set_by": "the products' parting", "ΔH_kJ_per_mol": 103, "log10_of_the_prefactor_of_exp(−ΔH/RT)_per_s": 17.1}}, "400 °C": {"log10_of_the_rate_per_s": {"ωB97M-V": 9.1, "PBE0-D3(BJ)": 8.4, "r²SCAN-D4": 7.4, "ωB97M(2)": 8.1, "CCSD(T)": 8.2}, "spread_across_methods_in_powers_of_ten": 1.7, "in_ωB97M-V": {"set_by": "the products' parting", "ΔH_kJ_per_mol": 102, "log10_of_the_prefactor_of_exp(−ΔH/RT)_per_s": 17.0}}}, "species": [{"species": "AgCl(NCMe)", "name": "(acetonitrile)chlorosilver", "formula": "C2H3AgClN", "spin": "singlet", "starts_relaxed": {"by the learned potential": 48, "by DFT, until clearly higher": 3}, "in_PBE0-D3(BJ)": {"bonds_to_the_centre": [{"ligand": "Cl", "count": 1, "distances_Å": {"Ag–Cl": 2.27}, "bond_order": 0.56, "relaxed_force_constant_N_per_m": 186, "ligand's_intrinsic_charge_e": -0.67}, {"ligand": "NCMe", "count": 1, "distances_Å": {"Ag–N": 2.071}, "bond_order": 0.3, "relaxed_force_constant_N_per_m": 120, "ligand's_intrinsic_charge_e": 0.1}], "angles_degrees": {"Cl–Ag–N": [180]}, "centre's_charge_e": {"intrinsic": 0.56, "Bader": 0.54}, "dipole_moment_D": 12.12, "highest_filled_level_eV": -6.74, "orbital_gap_eV": 5.71, "zero_point_energy_kJ_per_mol": 125.4, "entropy_at_298_K_J_per_mol_K": 348, "strongest_harmonic_infrared_bands_[cm⁻¹,km/mol]": [[142, 14], [235, 7], [360, 24], [1049, 8], [1457, 27]], "atoms_Å": "Ag 0.000 0.000 0.000; Cl -0.773 -0.624 2.041; C 1.583 1.286 -4.189; C 1.094 0.887 -2.891; N 0.705 0.571 -1.862; H 1.712 0.406 -4.820; H 2.542 1.793 -4.080; H 0.870 1.963 -4.659"}}, {"species": "AgCl", "name": "silver monochloride", "formula": "AgCl", "spin": "singlet", "spins_tried": ["singlet", "triplet"], "starts_relaxed": {"by the learned potential": 14, "by DFT, until clearly higher": 2}, "in_PBE0-D3(BJ)": {"bonds_to_the_centre": [{"ligand": "Cl", "count": 1, "distances_Å": {"Ag–Cl": 2.289}, "bond_order": 0.68, "relaxed_force_constant_N_per_m": 175, "ligand's_intrinsic_charge_e": -0.62}], "centre's_charge_e": {"intrinsic": 0.62, "Bader": 0.56}, "dipole_moment_D": 5.67, "highest_filled_level_eV": -7.58, "orbital_gap_eV": 4.43, "zero_point_energy_kJ_per_mol": 2.0, "entropy_at_298_K_J_per_mol_K": 246, "strongest_harmonic_infrared_bands_[cm⁻¹,km/mol]": [[333, 19]], "atoms_Å": "Ag 0.000 0.000 0.000; Cl 0.054 0.846 2.126"}}, {"species": "MeCN", "name": "acetonitrile", "formula": "C2H3N", "smiles": "CC#N", "spin": "singlet"}], "run_times": ["search over shapes, conformers and spins, with the learned potential OrbMol-v2, 3 runs (2 to 8 atoms): 12 to 43 s each on 4 vCPUs (AMD EPYC).", "PBE0-D3(BJ) relaxations and vibrations, in the DFT code, 3 runs (2 to 8 atoms): 22 to 330 s each on 4 vCPUs (AMD EPYC).", "single points in four functionals, with PBE0's charges and bond orders, in the DFT code, 3 runs (2 to 8 atoms): 14 to 98 s each on 4 vCPUs (AMD EPYC).", "PBE0 single points without and with spin–orbit coupling, in the DFT code, 3 runs (2 to 8 atoms): 4 to 8 s each on 4 vCPUs (AMD EPYC).", "CCSD(T) in a triple-zeta basis, and MP2 in a quadruple-zeta one, in the DFT code (8 atoms): 58 s on 16 vCPUs (AMD EPYC).", "CCSD(T) in a triple-zeta basis, and MP2 in a quadruple-zeta one, in the DFT code, 2 runs (2 to 6 atoms): 6 to 10 s each on 4 vCPUs (AMD EPYC).", "PBE0-D3(BJ) single points of the two unrelaxed fragments, in the DFT code (2 atoms): 13 s on 4 vCPUs (AMD EPYC)."]}